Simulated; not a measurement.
{"material": "Pm-3m PrMg(100) on Imm2 Cu₂GeTe₃(010)", "family": "joints between two conductors", "design": {"substrate": "Cu2GeTe3", "film": "PrMg", "fit": 1}, "method": "One abrupt interface between two stoichiometric slabs in vacuum, at 0 K, with the film strained to the substrate. Indices are on the axes of each space group's standard setting. Each crystal was relaxed beforehand in r²SCAN+rVV10 in VASP. The learned potential PET-MAD ranked its faces and endings, and with D3 chose the arrangement, and but for magnetic metals and some other magnets set the film's thinning and inner displacements and each slab's far face, which DFT holds as they are. r²SCAN+rVV10 in our DFT code (PAW, 480 eV, dipole correction) relaxed up to 6 Å on each side of the interface, and the same atoms of each slab alone, for up to three pairs of endings. The values are those of the pair with the highest work of separation less the cost of its two cuts, which is the potential's less what the bare slabs gain in DFT.", "check_against_measurements": {"summary": "The works were compared with published values for 30 pairs. The 6 pairs of solid elements, whose values rest on estimated surface energies, were 0.27 J/m² off (root mean square), but the 24 of a metal on a carbide, nitride or boride, mostly measured as liquid drops and then raised by 28% (the median by which the solid metals' calculated surface energies exceed their liquids' measured surface tensions), were 1.3 J/m² too high on average, and their differences hardly beat predicting none (1.15 against 1.26 J/m²). The work functions of 41 faces, nearly all of elements, were 0.31 eV off, and 0.11 eV too low on average. Works between other compounds, and the distance, are unchecked. About a fifth of the library was added after this comparison: most of its magnets, ordered alloys and semimetals, every crystal of over 24 atoms, and those with Pr, Nd or a noble gas.", "properties": {"work of separation": {"bar": "missed, with an error in a change of 1.18 J/m², against a bar of 0.45 and 1.44 for predicting no change", "least_change_taken_as_resolved": "1.45 J/m²"}, "contact potential": {"bar": "missed, with an error in a change of 0.41 eV, against a bar of 0.30 and 0.82 for predicting no change", "least_change_taken_as_resolved": "0.45 eV"}}}, "warnings": ["The 4f electrons of Pr are held in the core, as for a trivalent atom, by pslibrary's PAW files with an added f projector that was set by agreement with VASP.", "Nothing tests how far the two crystals would react in time, or whether this interface could be grown. Other faces, endings or oxygen contents can give very different values."], "caution": "Some of these results are doubtful; see the notes after them.", "substrate": {"formula": "Cu2GeTe3", "space_group": "Imm2", "lattice_lengths_A": [4.28, 12.592, 5.886], "face": "(010)", "cells_in_the_ending": 1, "outer_planes_before_relaxing": "CuTe, GeTe at 2.2 Å", "on_the_relaxed_bare_face": "each element's outermost atom lies at a depth of 0.0 Å for Te, 0.7 Å for Cu and 2.3 Å for Ge", "bare_work_function_eV": 4.63}, "film": {"formula": "PrMg", "space_group": "Pm-3m", "lattice_lengths_A": [3.909, 3.909, 3.909], "face": "(100)", "cells_in_the_ending": 1, "outer_planes_before_relaxing": "Pr, Mg at 2.0 Å", "on_the_relaxed_bare_face": "each element's outermost atom lies at a depth of 0.0 Å for Pr and 1.9 Å for Mg", "note": "The lattice lengths are the unstrained crystal's, and the bare levels the strained film's.", "bare_work_function_eV": 2.58}, "fit": "10 cells of PrMg(100) on 6 of Cu₂GeTe₃(010), with [012] along [100], in 151.2 Å² and 132 atoms; the film is strained by +1.0% and −2.1% in the plane and +0.8% along its normal", "values": {"work_of_separation_J_per_m2": 2.43, "shortest_distance_across_A": 2.84, "contact_potential_eV": -2.05}, "standard_errors": {}, "definitions": {"work_of_separation_J_per_m2": "The energy to part the interface into two relaxed slabs, with the film still strained.", "shortest_distance_across_A": "The shortest distance between an atom of the substrate and one of the film.", "contact_potential_eV": "The film's work function less the substrate's, on the bare faces that join."}, "search": ["the learned potential PET-MAD, with D3's dispersion, relaxed 32 placings of 2 pairs of endings, and has a work of separation of 2.52 J/m² for this one", "Cu₂GeTe₃ ends, before relaxing and in one cell of its face, in CuTe, GeTe at 2.2 Å", "PrMg ends, before relaxing and in one cell of its face, in Pr, Mg at 2.0 Å", "the potential has no spin, and was given La in place of Pr"], "other_endings": ["in the same DFT with PrMg ending in Mg, Pr at 2.0 Å, which ranks 0.49 J/m² behind: contact potential −1.12 eV and work of separation 1.96 J/m², with a bare work function of 3.51 eV for PrMg and Mg–Cu nearest across (its joined cell's furthest atom, of Te, moved 4.65 Å; less sure, for a rearranged joined cell, the start of a reaction or of mixing and a slab that may have changed form)"], "bonding": "shortest distance across 2.84 Å (Mg–Te, the film's atom first); contacts within 1.17 times their covalent radii and 0.7 Å of both atoms' shortest: Mg–Te 3.3 per nm² at 2.84–3.18 Å, Pr–Cu 11.2 per nm² at 2.89–3.63 Å, Pr–Ge 4.0 per nm² at 2.98–3.25 Å, Pr–Te 21.2 per nm² at 2.99–3.64 Å", "structure": {"cell_A": [[8.56, 0.0, 0.0], [0.0, 17.658, 0.0], [0.0, 0.0, 36.0]], "symbols": "Te Cu Ge Te Cu Te Te Cu Ge Te Cu Te Te Cu Ge Te Cu Te Te Cu Ge Te Cu Te Te Cu Ge Te Cu Te Te Cu Ge Te Cu Te Te Cu Ge Te Cu Te Te Cu Ge Te Cu Te Te Cu Ge Te Cu Te Te Cu Ge Te Cu Te Te Cu Ge Te Cu Te Te Cu Ge Te Cu Te Mg Pr Mg Pr Mg Pr Mg Pr Mg Pr Mg Pr Mg Pr Mg Pr Mg Pr Mg Pr Mg Pr Mg Pr Mg Pr Mg Pr Mg Pr Mg Pr Mg Pr Mg Pr Mg Pr Mg Pr Mg Pr Mg Pr Mg Pr Mg Pr Mg Pr Mg Pr Mg Pr Mg Pr Mg Pr Mg Pr", "substrate_atoms": 72, "positions_from_the_learned_potential_A": [[2.13, 4.37, 6.52], [8.55, 17.26, 7.2], [2.14, 3.13, 8.78], [8.56, 1.5, 8.82], [0.0, 0.02, 10.9], [2.14, 4.54, 10.98], [0.09, 1.62, 12.88], [2.29, 2.88, 12.87], [0.09, 0.48, 15.23], [2.28, 4.83, 14.73], [2.81, 2.43, 15.28], [4.58, 1.96, 18.7], [2.13, 10.25, 6.52], [8.55, 5.49, 7.2], [2.14, 9.02, 8.78], [8.56, 7.38, 8.82], [0.0, 5.9, 10.9], [2.14, 10.42, 10.98], [8.27, 7.27, 13.02], [1.74, 8.78, 12.88], [8.47, 6.28, 15.53], [1.1, 9.82, 15.17], [7.78, 8.47, 16.55], [3.17, 7.85, 18.04], [2.13, 16.14, 6.52], [8.55, 11.37, 7.2], [2.14, 14.9, 8.78], [8.56, 13.27, 8.82], [0.0, 11.79, 10.9], [2.14, 16.31, 10.98], [0.18, 13.15, 13.04], [2.29, 14.65, 13.06], [8.2, 12.01, 15.41], [2.2, 16.38, 15.14], [2.77, 15.89, 17.82], [4.6, 14.1, 16.96], [6.41, 4.37, 6.52], [4.27, 17.26, 7.2], [6.42, 3.13, 8.78], [4.28, 1.5, 8.82], [4.28, 0.02, 10.9], [6.42, 4.54, 10.98], [4.42, 1.47, 13.1], [6.49, 2.94, 12.99], [4.13, 0.56, 15.64], [6.59, 4.24, 15.32], [6.87, 6.26, 17.42], [1.32, 4.06, 18.33], [6.41, 10.25, 6.52], [4.27, 5.49, 7.2], [6.42, 9.02, 8.78], [4.28, 7.38, 8.82], [4.28, 5.9, 10.9], [6.42, 10.42, 10.98], [4.05, 7.68, 12.7], [6.28, 8.76, 12.86], [4.62, 6.25, 14.75], [5.71, 10.37, 15.82], [5.33, 7.86, 16.35], [0.16, 9.98, 18.72], [6.41, 16.14, 6.52], [4.27, 11.37, 7.2], [6.42, 14.9, 8.78], [4.28, 13.27, 8.82], [4.28, 11.79, 10.9], [6.42, 16.31, 10.98], [4.58, 13.5, 12.79], [6.8, 14.77, 12.94], [3.3, 12.6, 14.78], [7.09, 15.98, 15.16], [0.38, 15.83, 17.07], [1.22, 13.54, 18.33], [8.1, 9.62, 29.48], [5.53, 8.74, 27.42], [8.1, 9.63, 25.38], [5.56, 8.73, 23.42], [8.07, 9.81, 21.5], [5.91, 8.65, 19.16], [1.25, 13.15, 29.48], [7.24, 12.28, 27.42], [1.25, 13.16, 25.38], [7.04, 12.43, 23.29], [0.94, 12.77, 21.16], [6.9, 12.51, 18.31], [4.67, 11.39, 29.48], [2.1, 10.51, 27.42], [4.67, 11.39, 25.38], [2.19, 10.52, 23.39], [4.72, 11.12, 21.09], [2.97, 11.05, 17.43], [8.1, 0.79, 29.48], [5.53, 17.57, 27.42], [8.1, 0.8, 25.38], [5.64, 17.46, 23.29], [8.03, 1.08, 21.19], [6.03, 16.93, 17.87], [2.96, 16.69, 29.48], [0.39, 15.81, 27.42], [2.96, 16.69, 25.38], [0.64, 15.81, 23.21], [3.49, 17.3, 20.67], [0.57, 16.0, 20.08], [6.39, 14.92, 29.48], [3.82, 14.04, 27.42], [6.38, 14.93, 25.38], [3.63, 14.09, 23.17], [6.48, 14.99, 21.26], [3.81, 14.07, 20.08], [1.25, 4.32, 29.48], [7.24, 3.45, 27.42], [1.25, 4.33, 25.38], [7.26, 3.56, 23.36], [1.45, 3.97, 21.22], [7.07, 3.58, 19.29], [4.67, 2.56, 29.48], [2.1, 1.68, 27.42], [4.67, 2.56, 25.38], [2.07, 1.5, 23.38], [4.58, 2.66, 21.5], [1.72, 1.0, 17.77], [2.96, 7.86, 29.48], [0.39, 6.98, 27.42], [2.96, 7.86, 25.38], [0.38, 6.9, 23.23], [3.18, 7.92, 21.2], [0.47, 6.88, 19.27], [6.39, 6.09, 29.48], [3.82, 5.21, 27.42], [6.38, 6.1, 25.38], [3.71, 5.28, 23.38], [6.13, 6.08, 21.28], [4.14, 4.9, 17.37]], "relaxed_positions_A": [[2.13, 4.37, 6.52], [8.55, 17.26, 7.2], [2.14, 3.13, 8.78], [8.56, 1.5, 8.82], [0.0, 0.02, 10.9], [2.14, 4.54, 10.98], [0.09, 1.66, 12.85], [2.31, 2.9, 12.9], [0.12, 0.61, 15.23], [2.25, 4.81, 14.82], [2.71, 2.39, 15.31], [4.58, 2.0, 18.71], [2.13, 10.25, 6.52], [8.55, 5.49, 7.2], [2.14, 9.02, 8.78], [8.56, 7.38, 8.82], [0.0, 5.9, 10.9], [2.14, 10.42, 10.98], [8.32, 7.25, 13.02], [1.77, 8.79, 12.9], [8.32, 6.32, 15.56], [1.11, 9.78, 15.19], [7.77, 8.43, 16.7], [3.15, 7.93, 18.1], [2.13, 16.14, 6.52], [8.55, 11.37, 7.2], [2.14, 14.9, 8.78], [8.56, 13.27, 8.82], [0.0, 11.79, 10.9], [2.14, 16.31, 10.98], [0.05, 13.16, 13.03], [2.24, 14.61, 13.0], [8.16, 11.94, 15.42], [2.09, 16.37, 15.04], [2.72, 15.91, 17.72], [4.59, 14.09, 16.84], [6.41, 4.37, 6.52], [4.27, 17.26, 7.2], [6.42, 3.13, 8.78], [4.28, 1.5, 8.82], [4.28, 0.02, 10.9], [6.42, 4.54, 10.98], [4.41, 1.47, 13.1], [6.47, 2.94, 12.98], [4.06, 0.51, 15.65], [6.48, 4.25, 15.3], [6.87, 6.23, 17.7], [1.28, 4.09, 18.42], [6.41, 10.25, 6.52], [4.27, 5.49, 7.2], [6.42, 9.02, 8.78], [4.28, 7.38, 8.82], [4.28, 5.9, 10.9], [6.42, 10.42, 10.98], [4.05, 7.61, 12.75], [6.3, 8.61, 12.66], [4.58, 6.26, 14.83], [5.69, 10.28, 15.94], [5.33, 7.75, 16.5], [0.15, 9.98, 18.7], [6.41, 16.14, 6.52], [4.27, 11.37, 7.2], [6.42, 14.9, 8.78], [4.28, 13.27, 8.82], [4.28, 11.79, 10.9], [6.42, 16.31, 10.98], [4.53, 13.37, 12.87], [6.67, 14.79, 12.98], [2.86, 12.94, 14.77], [7.0, 16.15, 15.1], [0.27, 15.95, 16.99], [1.18, 13.56, 18.24], [8.17, 9.63, 29.44], [5.61, 8.76, 27.38], [8.17, 9.64, 25.34], [5.65, 8.72, 23.41], [8.19, 9.82, 21.49], [5.89, 8.75, 19.24], [1.33, 13.17, 29.44], [7.32, 12.29, 27.38], [1.33, 13.17, 25.34], [7.25, 12.31, 23.46], [1.02, 12.83, 21.2], [6.82, 12.5, 18.29], [4.75, 11.4, 29.44], [2.18, 10.52, 27.38], [4.75, 11.41, 25.34], [2.25, 10.52, 23.41], [4.81, 11.34, 21.2], [3.0, 11.11, 17.37], [8.17, 0.81, 29.44], [5.61, 17.58, 27.38], [8.17, 0.81, 25.34], [5.7, 17.52, 23.22], [8.34, 1.12, 21.34], [5.91, 16.92, 17.85], [3.04, 16.7, 29.44], [0.47, 15.82, 27.38], [3.04, 16.7, 25.34], [0.64, 15.83, 23.23], [3.24, 17.38, 20.88], [0.38, 16.02, 19.88], [6.46, 14.93, 29.44], [3.89, 14.05, 27.38], [6.46, 14.94, 25.34], [3.72, 14.07, 23.29], [6.5, 14.72, 21.41], [3.79, 14.21, 19.9], [1.33, 4.34, 29.44], [7.32, 3.46, 27.38], [1.33, 4.34, 25.34], [7.28, 3.57, 23.41], [1.43, 4.12, 21.36], [7.11, 3.49, 19.45], [4.75, 2.57, 29.44], [2.18, 1.69, 27.38], [4.75, 2.58, 25.34], [2.19, 1.62, 23.53], [4.55, 2.69, 21.49], [1.68, 1.0, 17.81], [3.04, 7.87, 29.44], [0.47, 6.99, 27.38], [3.04, 7.87, 25.34], [0.46, 6.96, 23.29], [3.22, 7.85, 21.27], [0.52, 6.92, 19.46], [6.46, 6.1, 29.44], [3.89, 5.22, 27.38], [6.46, 6.11, 25.34], [3.85, 5.29, 23.44], [6.23, 6.1, 21.29], [4.09, 4.97, 17.47]], "largest_force_eV_per_A": 0.028}, "notes_on_the_results": {"warnings": ["The joined cell has rearranged, moving an atom of Cu in Cu₂GeTe₃ by 3.3 Å and an atom of Pr in PrMg by 2.2 Å, and another search could end elsewhere.", "The crystals have begun to react or mix, and the values include that. These atoms have lost at least half of their shortest bonds to their own crystal, and are bonded to the other: 3 Te of Cu₂GeTe₃ (from Cu to Mg), 1 Te of Cu₂GeTe₃ (from Cu to Pr), 1 Ge of Cu₂GeTe₃ (from Te to Pr), 1 Cu of Cu₂GeTe₃ (from Te to Pr), 2 Pr of PrMg (from Mg to Te), 1 Pr of PrMg (from Mg to Cu) and 1 Pr of PrMg (from Mg to Ge).", "In the joined cell, through much of the slab of Cu₂GeTe₃, some distances between neighbours have changed by about 1.0 Å beyond any strain, so it may no longer have the structure that is named.", "In the joined cell, through much of the slab of PrMg, some distances between neighbours have changed by about 0.5 Å beyond any strain, so it may no longer have the structure that is named."]}, "run_times": ["structure search with the learned potential PET-MAD and D3 (132 atoms): 597 s on 16 vCPUs (AMD EPYC).", "r²SCAN+rVV10 relaxation of a slab in our DFT code, 3 runs (72 to 132 atoms): 125 to 2,371 s each on 16 vCPUs (AMD EPYC, Intel Xeon).", "r²SCAN+rVV10 single point of a slab in our DFT code, 3 runs (72 to 132 atoms): 105 to 300 s each on 16 vCPUs (AMD EPYC).", "r²SCAN+rVV10 relaxation of a slab in our DFT code, 2 runs (60 atoms): 345 to 590 s each on 16 vCPUs (AMD EPYC, Intel Xeon).", "r²SCAN+rVV10 single point of a slab in our DFT code, 2 runs (60 atoms): 154 to 255 s each on 16 vCPUs (AMD EPYC, Intel Xeon)."]}